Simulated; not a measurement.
{"series": "on several surfaces: first SiH₂(NEt₂)₂ binds at X–H and loses NEt₂ as HNEt₂; and in this step the radical NH₂ takes a hydrogen from the grafted group's central atom", "what_changes": "the surface", "about": "These values are gathered from the members' own records, and the series may have further members that aren't given here. A pair of members is compared in the methods that have both. The methods disagree on it if two put it in opposite orders, each by more than any stated margin, and it's otherwise too close to tell if one is within that margin. Signs are counted likewise. A percentage is null where the mean size is within the margin. Agreement between methods doesn't show that they're right.", "quantities": [{"quantity": "the barrier from the lowest earlier minimum on the surface to the saddle, in eV", "methods_and_checks": ["Plane-wave PAW DFT on slabs in VASP 6.6.1, with no zero-point terms. A learned potential proposed the structures, r²SCAN+rVV10 converged them, and any other method is a single point on those. This sort of step hasn't been checked against measurements. Where 17 of our saddles' energies from the gas were set against experiments, mostly for small molecules on silicon and metals, r²SCAN+rVV10 was off by 0.38 eV on average (70% of their mean size), and too low in 16. On the same structures the error was 0.30 eV (55%) in rev-vdW-DF2, 0.28 eV (51%) in RPBE. These checks, and any counts of repeated searches, are from calculations in our DFT code, another code. On our DFT code's structures for 81 cases, VASP's barriers and energies differed from that code's by a mean 0.016 eV in r²SCAN+rVV10 (1.4% of their mean size), by 0.009 eV or less in HSE06-D3(BJ) and RPBE (under 1%), and by 0.031 eV in rev-vdW-DF2 (3%). In the 38 quickest of 64 cases that were repeated whole, r²SCAN+rVV10's values differed by a median 0.013 eV (1%). But three of those searches ended with another path or site, and had values up to fourfold, or 1.5 eV, apart. RPBE has no dispersion term, so can put a state that dispersion binds, as it does a large adsorbed molecule, far too high. The methods' agreement is therefore also counted without it. A value “on a cluster” is a hybrid's on the slab, corrected to the named method on a cluster that is cut from it, and so isn't independent of that hybrid's."], "members": [{"member": "α-cristobalite SiO₂(101) with 4.9 single silanols per nm²", "note": "Its own record lists a doubt. Its radical was aimed by rule, with no wider search. It takes a hydrogen bond from an OH at the path's start and at its top saddle.", "r²SCAN+rVV10": 0.08, "CCSD(T) on a cluster": 0.29, "HSE06-D3(BJ)": 0.1, "rev-vdW-DF2": -0.05, "RPBE": 0.03, "ωB97M-V on a cluster": 0.25}, {"member": "β-Si₃N₄(0001) with 6.0 NH₂ and 6.0 NH per nm²", "note": "Its radical was aimed by rule, with no wider search.", "r²SCAN+rVV10": 0.02, "CCSD(T) on a cluster": 0.19, "HSE06-D3(BJ)": 0.05, "rev-vdW-DF2": -0.07, "RPBE": -0.02, "ωB97M-V on a cluster": 0.16}], "agreement": {"margin": 0.03, "all methods but CCSD(T) on a cluster and RPBE and ωB97M-V on a cluster": {"on_each_member's_sign": {"agree": 0, "disagree": 2}, "on_each_pair's_order": {"agree": 0, "disagree": 0, "too_close_to_tell": 1}}, "all methods": {"on_each_member's_sign": {"agree": 0, "disagree": 2}, "on_each_pair's_order": {"agree": 0, "disagree": 0, "too_close_to_tell": 1}}, "HSE06-D3(BJ) against r²SCAN+rVV10": {"on_each_member's_sign": {"agree": 1, "disagree": 0, "too_close_to_tell": 1}, "on_each_pair's_order": {"agree": 1, "disagree": 0}, "mean_difference": 0.025, "mean_absolute_difference_as_percent_of_the_mean_size": 50.0, "mean_absolute_difference_in_changes_between_members_as_percent_of_their_mean_size": 16.7}, "rev-vdW-DF2 against r²SCAN+rVV10": {"on_each_member's_sign": {"agree": 0, "disagree": 1, "too_close_to_tell": 1}, "on_each_pair's_order": {"agree": 0, "disagree": 0, "too_close_to_tell": 1}, "mean_difference": -0.11, "mean_absolute_difference_as_percent_of_the_mean_size": 220.0, "mean_absolute_difference_in_changes_between_members_as_percent_of_their_mean_size": 66.7}, "CCSD(T) on a cluster against r²SCAN+rVV10": {"on_each_member's_sign": {"agree": 1, "disagree": 0, "too_close_to_tell": 1}, "on_each_pair's_order": {"agree": 1, "disagree": 0}, "mean_difference": 0.19, "mean_absolute_difference_as_percent_of_the_mean_size": 380.0, "mean_absolute_difference_in_changes_between_members_as_percent_of_their_mean_size": 66.7}, "RPBE against r²SCAN+rVV10": {"on_each_member's_sign": {"agree": 0, "disagree": 0, "too_close_to_tell": 2}, "on_each_pair's_order": {"agree": 1, "disagree": 0}, "mean_difference": -0.045, "mean_absolute_difference_as_percent_of_the_mean_size": 90.0, "mean_absolute_difference_in_changes_between_members_as_percent_of_their_mean_size": 16.7}, "ωB97M-V on a cluster against r²SCAN+rVV10": {"on_each_member's_sign": {"agree": 1, "disagree": 0, "too_close_to_tell": 1}, "on_each_pair's_order": {"agree": 1, "disagree": 0}, "mean_difference": 0.155, "mean_absolute_difference_as_percent_of_the_mean_size": 310.0, "mean_absolute_difference_in_changes_between_members_as_percent_of_their_mean_size": 50.0}}}, {"quantity": "the largest rise on the whole way from the reactants to the products, any desorption included, in eV", "methods_and_checks": ["Plane-wave PAW DFT on slabs in VASP 6.6.1, with no zero-point terms. A learned potential proposed the structures, r²SCAN+rVV10 converged them, and any other method is a single point on those. This sort of step hasn't been checked against measurements. Where 17 of our saddles' energies from the gas were set against experiments, mostly for small molecules on silicon and metals, r²SCAN+rVV10 was off by 0.38 eV on average (70% of their mean size), and too low in 16. On the same structures the error was 0.30 eV (55%) in rev-vdW-DF2, 0.28 eV (51%) in RPBE. These checks, and any counts of repeated searches, are from calculations in our DFT code, another code. On our DFT code's structures for 81 cases, VASP's barriers and energies differed from that code's by a mean 0.016 eV in r²SCAN+rVV10 (1.4% of their mean size), by 0.009 eV or less in HSE06-D3(BJ) and RPBE (under 1%), and by 0.031 eV in rev-vdW-DF2 (3%). In the 38 quickest of 64 cases that were repeated whole, r²SCAN+rVV10's values differed by a median 0.013 eV (1%). But three of those searches ended with another path or site, and had values up to fourfold, or 1.5 eV, apart. RPBE has no dispersion term, so can put a state that dispersion binds, as it does a large adsorbed molecule, far too high. The methods' agreement is therefore also counted without it. A value “on a cluster” is a hybrid's on the slab, corrected to the named method on a cluster that is cut from it, and so isn't independent of that hybrid's."], "members": [{"member": "α-cristobalite SiO₂(101) with 4.9 single silanols per nm²", "note": "Its own record lists a doubt. Its radical was aimed by rule, with no wider search. It takes a hydrogen bond from an OH at the path's start and at its top saddle.", "r²SCAN+rVV10": 0.56, "CCSD(T) on a cluster": 0.53, "HSE06-D3(BJ)": 0.55, "rev-vdW-DF2": 0.53, "RPBE": 0.21, "ωB97M-V on a cluster": 0.53}, {"member": "β-Si₃N₄(0001) with 6.0 NH₂ and 6.0 NH per nm²", "note": "Its radical was aimed by rule, with no wider search.", "r²SCAN+rVV10": 0.33, "CCSD(T) on a cluster": 0.29, "HSE06-D3(BJ)": 0.33, "rev-vdW-DF2": 0.33, "RPBE": 0.09, "ωB97M-V on a cluster": 0.29}], "agreement": {"margin": 0.03, "all methods but CCSD(T) on a cluster and RPBE and ωB97M-V on a cluster": {"on_each_member's_sign": {"agree": 2, "disagree": 0}, "on_each_pair's_order": {"agree": 1, "disagree": 0}}, "all methods": {"on_each_member's_sign": {"agree": 2, "disagree": 0}, "on_each_pair's_order": {"agree": 1, "disagree": 0}}, "HSE06-D3(BJ) against r²SCAN+rVV10": {"on_each_member's_sign": {"agree": 2, "disagree": 0}, "on_each_pair's_order": {"agree": 1, "disagree": 0}, "mean_difference": -0.005, "mean_absolute_difference_as_percent_of_the_mean_size": 1.1, "mean_absolute_difference_in_changes_between_members_as_percent_of_their_mean_size": 4.3}, "rev-vdW-DF2 against r²SCAN+rVV10": {"on_each_member's_sign": {"agree": 2, "disagree": 0}, "on_each_pair's_order": {"agree": 1, "disagree": 0}, "mean_difference": -0.015, "mean_absolute_difference_as_percent_of_the_mean_size": 3.4, "mean_absolute_difference_in_changes_between_members_as_percent_of_their_mean_size": 13.0}, "CCSD(T) on a cluster against r²SCAN+rVV10": {"on_each_member's_sign": {"agree": 2, "disagree": 0}, "on_each_pair's_order": {"agree": 1, "disagree": 0}, "mean_difference": -0.035, "mean_absolute_difference_as_percent_of_the_mean_size": 7.9, "mean_absolute_difference_in_changes_between_members_as_percent_of_their_mean_size": 4.3}, "RPBE against r²SCAN+rVV10": {"on_each_member's_sign": {"agree": 2, "disagree": 0}, "on_each_pair's_order": {"agree": 1, "disagree": 0}, "mean_difference": -0.295, "mean_absolute_difference_as_percent_of_the_mean_size": 66.3, "mean_absolute_difference_in_changes_between_members_as_percent_of_their_mean_size": 47.8}, "ωB97M-V on a cluster against r²SCAN+rVV10": {"on_each_member's_sign": {"agree": 2, "disagree": 0}, "on_each_pair's_order": {"agree": 1, "disagree": 0}, "mean_difference": -0.035, "mean_absolute_difference_as_percent_of_the_mean_size": 7.9, "mean_absolute_difference_in_changes_between_members_as_percent_of_their_mean_size": 4.3}}}, {"quantity": "the saddle's energy from the gas, in eV", "methods_and_checks": ["Plane-wave PAW DFT on slabs in VASP 6.6.1, with no zero-point terms. A learned potential proposed the structures, r²SCAN+rVV10 converged them, and any other method is a single point on those. This sort of step hasn't been checked against measurements. Where 17 of our saddles' energies from the gas were set against experiments, mostly for small molecules on silicon and metals, r²SCAN+rVV10 was off by 0.38 eV on average (70% of their mean size), and too low in 16. On the same structures the error was 0.30 eV (55%) in rev-vdW-DF2, 0.28 eV (51%) in RPBE. These checks, and any counts of repeated searches, are from calculations in our DFT code, another code. On our DFT code's structures for 81 cases, VASP's barriers and energies differed from that code's by a mean 0.016 eV in r²SCAN+rVV10 (1.4% of their mean size), by 0.009 eV or less in HSE06-D3(BJ) and RPBE (under 1%), and by 0.031 eV in rev-vdW-DF2 (3%). In the 38 quickest of 64 cases that were repeated whole, r²SCAN+rVV10's values differed by a median 0.013 eV (1%). But three of those searches ended with another path or site, and had values up to fourfold, or 1.5 eV, apart. RPBE has no dispersion term, so can put a state that dispersion binds, as it does a large adsorbed molecule, far too high. The methods' agreement is therefore also counted without it. A value “on a cluster” is a hybrid's on the slab, corrected to the named method on a cluster that is cut from it, and so isn't independent of that hybrid's."], "members": [{"member": "α-cristobalite SiO₂(101) with 4.9 single silanols per nm²", "note": "Its own record lists a doubt. Its radical was aimed by rule, with no wider search. It takes a hydrogen bond from an OH at the path's start and at its top saddle.", "r²SCAN+rVV10": -0.31, "CCSD(T) on a cluster": -0.06, "HSE06-D3(BJ)": -0.29, "rev-vdW-DF2": -0.43, "RPBE": -0.08, "ωB97M-V on a cluster": -0.14}, {"member": "β-Si₃N₄(0001) with 6.0 NH₂ and 6.0 NH per nm²", "note": "Its radical was aimed by rule, with no wider search.", "r²SCAN+rVV10": -0.24, "CCSD(T) on a cluster": -0.02, "HSE06-D3(BJ)": -0.19, "rev-vdW-DF2": -0.39, "RPBE": -0.09, "ωB97M-V on a cluster": -0.07}], "agreement": {"margin": 0.03, "all methods but CCSD(T) on a cluster and RPBE and ωB97M-V on a cluster": {"on_each_member's_sign": {"agree": 2, "disagree": 0}, "on_each_pair's_order": {"agree": 1, "disagree": 0}}, "all methods": {"on_each_member's_sign": {"agree": 1, "disagree": 0, "too_close_to_tell": 1}, "on_each_pair's_order": {"agree": 0, "disagree": 0, "too_close_to_tell": 1}}, "HSE06-D3(BJ) against r²SCAN+rVV10": {"on_each_member's_sign": {"agree": 2, "disagree": 0}, "on_each_pair's_order": {"agree": 1, "disagree": 0}, "mean_difference": 0.035, "mean_absolute_difference_as_percent_of_the_mean_size": 12.7, "mean_absolute_difference_in_changes_between_members_as_percent_of_their_mean_size": 42.9}, "rev-vdW-DF2 against r²SCAN+rVV10": {"on_each_member's_sign": {"agree": 2, "disagree": 0}, "on_each_pair's_order": {"agree": 1, "disagree": 0}, "mean_difference": -0.135, "mean_absolute_difference_as_percent_of_the_mean_size": 49.1, "mean_absolute_difference_in_changes_between_members_as_percent_of_their_mean_size": 42.9}, "CCSD(T) on a cluster against r²SCAN+rVV10": {"on_each_member's_sign": {"agree": 1, "disagree": 0, "too_close_to_tell": 1}, "on_each_pair's_order": {"agree": 1, "disagree": 0}, "mean_difference": 0.235, "mean_absolute_difference_as_percent_of_the_mean_size": 85.5, "mean_absolute_difference_in_changes_between_members_as_percent_of_their_mean_size": 42.9}, "RPBE against r²SCAN+rVV10": {"on_each_member's_sign": {"agree": 2, "disagree": 0}, "on_each_pair's_order": {"agree": 0, "disagree": 0, "too_close_to_tell": 1}, "mean_difference": 0.19, "mean_absolute_difference_as_percent_of_the_mean_size": 69.1, "mean_absolute_difference_in_changes_between_members_as_percent_of_their_mean_size": 114.3}, "ωB97M-V on a cluster against r²SCAN+rVV10": {"on_each_member's_sign": {"agree": 2, "disagree": 0}, "on_each_pair's_order": {"agree": 1, "disagree": 0}, "mean_difference": 0.17, "mean_absolute_difference_as_percent_of_the_mean_size": 61.8, "mean_absolute_difference_in_changes_between_members_as_percent_of_their_mean_size": 0.0}}}, {"quantity": "the adsorption energy, in eV", "methods_and_checks": ["Plane-wave PAW DFT on slabs in VASP 6.6.1, with no zero-point terms. A learned potential proposed the structures, r²SCAN+rVV10 converged them, and any other method is a single point on those. This sort of step hasn't been checked against measurements. Where 17 of our saddles' energies from the gas were set against experiments, mostly for small molecules on silicon and metals, r²SCAN+rVV10 was off by 0.38 eV on average (70% of their mean size), and too low in 16. On the same structures the error was 0.30 eV (55%) in rev-vdW-DF2, 0.28 eV (51%) in RPBE. These checks, and any counts of repeated searches, are from calculations in our DFT code, another code. On our DFT code's structures for 81 cases, VASP's barriers and energies differed from that code's by a mean 0.016 eV in r²SCAN+rVV10 (1.4% of their mean size), by 0.009 eV or less in HSE06-D3(BJ) and RPBE (under 1%), and by 0.031 eV in rev-vdW-DF2 (3%). In the 38 quickest of 64 cases that were repeated whole, r²SCAN+rVV10's values differed by a median 0.013 eV (1%). But three of those searches ended with another path or site, and had values up to fourfold, or 1.5 eV, apart. RPBE has no dispersion term, so can put a state that dispersion binds, as it does a large adsorbed molecule, far too high. The methods' agreement is therefore also counted without it. A value “on a cluster” is a hybrid's on the slab, corrected to the named method on a cluster that is cut from it, and so isn't independent of that hybrid's."], "members": [{"member": "α-cristobalite SiO₂(101) with 4.9 single silanols per nm²", "note": "Its own record lists a doubt. Its radical was aimed by rule, with no wider search. It takes a hydrogen bond from an OH at the path's start and at its top saddle.", "r²SCAN+rVV10": -0.39, "CCSD(T) on a cluster": -0.35, "HSE06-D3(BJ)": -0.39, "rev-vdW-DF2": -0.38, "RPBE": -0.11, "ωB97M-V on a cluster": -0.38}, {"member": "β-Si₃N₄(0001) with 6.0 NH₂ and 6.0 NH per nm²", "note": "Its radical was aimed by rule, with no wider search.", "r²SCAN+rVV10": -0.26, "CCSD(T) on a cluster": -0.21, "HSE06-D3(BJ)": -0.24, "rev-vdW-DF2": -0.32, "RPBE": -0.07, "ωB97M-V on a cluster": -0.23}], "agreement": {"margin": 0.03, "all methods but CCSD(T) on a cluster and RPBE and ωB97M-V on a cluster": {"on_each_member's_sign": {"agree": 2, "disagree": 0}, "on_each_pair's_order": {"agree": 1, "disagree": 0}}, "all methods": {"on_each_member's_sign": {"agree": 2, "disagree": 0}, "on_each_pair's_order": {"agree": 1, "disagree": 0}}, "HSE06-D3(BJ) against r²SCAN+rVV10": {"on_each_member's_sign": {"agree": 2, "disagree": 0}, "on_each_pair's_order": {"agree": 1, "disagree": 0}, "mean_difference": 0.01, "mean_absolute_difference_as_percent_of_the_mean_size": 3.1, "mean_absolute_difference_in_changes_between_members_as_percent_of_their_mean_size": 15.4}, "rev-vdW-DF2 against r²SCAN+rVV10": {"on_each_member's_sign": {"agree": 2, "disagree": 0}, "on_each_pair's_order": {"agree": 1, "disagree": 0}, "mean_difference": -0.025, "mean_absolute_difference_as_percent_of_the_mean_size": 10.8, "mean_absolute_difference_in_changes_between_members_as_percent_of_their_mean_size": 53.8}, "CCSD(T) on a cluster against r²SCAN+rVV10": {"on_each_member's_sign": {"agree": 2, "disagree": 0}, "on_each_pair's_order": {"agree": 1, "disagree": 0}, "mean_difference": 0.045, "mean_absolute_difference_as_percent_of_the_mean_size": 13.8, "mean_absolute_difference_in_changes_between_members_as_percent_of_their_mean_size": 7.7}, "RPBE against r²SCAN+rVV10": {"on_each_member's_sign": {"agree": 2, "disagree": 0}, "on_each_pair's_order": {"agree": 1, "disagree": 0}, "mean_difference": 0.235, "mean_absolute_difference_as_percent_of_the_mean_size": 72.3, "mean_absolute_difference_in_changes_between_members_as_percent_of_their_mean_size": 69.2}, "ωB97M-V on a cluster against r²SCAN+rVV10": {"on_each_member's_sign": {"agree": 2, "disagree": 0}, "on_each_pair's_order": {"agree": 1, "disagree": 0}, "mean_difference": 0.02, "mean_absolute_difference_as_percent_of_the_mean_size": 6.2, "mean_absolute_difference_in_changes_between_members_as_percent_of_their_mean_size": 15.4}}}, {"quantity": "the reaction energy, in eV", "methods_and_checks": ["Plane-wave PAW DFT on slabs in VASP 6.6.1, with no zero-point terms. A learned potential proposed the structures, r²SCAN+rVV10 converged them, and any other method is a single point on those. This sort of step hasn't been checked against measurements. Where 17 of our saddles' energies from the gas were set against experiments, mostly for small molecules on silicon and metals, r²SCAN+rVV10 was off by 0.38 eV on average (70% of their mean size), and too low in 16. On the same structures the error was 0.30 eV (55%) in rev-vdW-DF2, 0.28 eV (51%) in RPBE. These checks, and any counts of repeated searches, are from calculations in our DFT code, another code. On our DFT code's structures for 81 cases, VASP's barriers and energies differed from that code's by a mean 0.016 eV in r²SCAN+rVV10 (1.4% of their mean size), by 0.009 eV or less in HSE06-D3(BJ) and RPBE (under 1%), and by 0.031 eV in rev-vdW-DF2 (3%). In the 38 quickest of 64 cases that were repeated whole, r²SCAN+rVV10's values differed by a median 0.013 eV (1%). But three of those searches ended with another path or site, and had values up to fourfold, or 1.5 eV, apart. RPBE has no dispersion term, so can put a state that dispersion binds, as it does a large adsorbed molecule, far too high. The methods' agreement is therefore also counted without it. A value “on a cluster” is a hybrid's on the slab, corrected to the named method on a cluster that is cut from it, and so isn't independent of that hybrid's."], "members": [{"member": "α-cristobalite SiO₂(101) with 4.9 single silanols per nm²", "note": "Its own record lists a doubt. Its radical was aimed by rule, with no wider search. It takes a hydrogen bond from an OH at the path's start and at its top saddle.", "r²SCAN+rVV10": -0.75, "CCSD(T) on a cluster": -0.66, "HSE06-D3(BJ)": -0.82, "rev-vdW-DF2": -0.91, "RPBE": -0.86, "ωB97M-V on a cluster": -0.7}, {"member": "β-Si₃N₄(0001) with 6.0 NH₂ and 6.0 NH per nm²", "note": "Its radical was aimed by rule, with no wider search.", "r²SCAN+rVV10": -0.83, "CCSD(T) on a cluster": -0.75, "HSE06-D3(BJ)": -0.91, "rev-vdW-DF2": -1.0, "RPBE": -0.98, "ωB97M-V on a cluster": -0.78}], "agreement": {"margin": 0.03, "all methods but CCSD(T) on a cluster and RPBE and ωB97M-V on a cluster": {"on_each_member's_sign": {"agree": 2, "disagree": 0}, "on_each_pair's_order": {"agree": 1, "disagree": 0}}, "all methods": {"on_each_member's_sign": {"agree": 2, "disagree": 0}, "on_each_pair's_order": {"agree": 1, "disagree": 0}}, "HSE06-D3(BJ) against r²SCAN+rVV10": {"on_each_member's_sign": {"agree": 2, "disagree": 0}, "on_each_pair's_order": {"agree": 1, "disagree": 0}, "mean_difference": -0.075, "mean_absolute_difference_as_percent_of_the_mean_size": 9.5, "mean_absolute_difference_in_changes_between_members_as_percent_of_their_mean_size": 12.5}, "rev-vdW-DF2 against r²SCAN+rVV10": {"on_each_member's_sign": {"agree": 2, "disagree": 0}, "on_each_pair's_order": {"agree": 1, "disagree": 0}, "mean_difference": -0.165, "mean_absolute_difference_as_percent_of_the_mean_size": 20.9, "mean_absolute_difference_in_changes_between_members_as_percent_of_their_mean_size": 12.5}, "CCSD(T) on a cluster against r²SCAN+rVV10": {"on_each_member's_sign": {"agree": 2, "disagree": 0}, "on_each_pair's_order": {"agree": 1, "disagree": 0}, "mean_difference": 0.085, "mean_absolute_difference_as_percent_of_the_mean_size": 10.8, "mean_absolute_difference_in_changes_between_members_as_percent_of_their_mean_size": 12.5}, "RPBE against r²SCAN+rVV10": {"on_each_member's_sign": {"agree": 2, "disagree": 0}, "on_each_pair's_order": {"agree": 1, "disagree": 0}, "mean_difference": -0.13, "mean_absolute_difference_as_percent_of_the_mean_size": 16.5, "mean_absolute_difference_in_changes_between_members_as_percent_of_their_mean_size": 50.0}, "ωB97M-V on a cluster against r²SCAN+rVV10": {"on_each_member's_sign": {"agree": 2, "disagree": 0}, "on_each_pair's_order": {"agree": 1, "disagree": 0}, "mean_difference": 0.05, "mean_absolute_difference_as_percent_of_the_mean_size": 6.3, "mean_absolute_difference_in_changes_between_members_as_percent_of_their_mean_size": 0.0}}}]}